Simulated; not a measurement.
{"formula": "Ga2O3", "crystal": "β-Ga2O3", "space_group": "C2/m", "property": "how much a point defect lowers the lattice thermal conductivity", "of": {"defect": "Cd on Ga's site", "site": "4i (0.3412, 0, 0.1853)", "charge": -1, "unpaired_electrons": 0, "guest's_distance_from_that_site_in_r²SCAN_Å": 0.11, "masses_amu": {"Cd": 112.4, "Ga": 69.7}, "1e20_per_cm3_as_percent_of_the_atoms": 0.11}, "series": ["Defects on Ga's site in β-Ga2O3, at a charge of −1, as scatterers of heat", "Cd on Ga's site in β-Ga2O3, at each charge, as a scatterer of heat", "Cd on Ga's site in different crystals, at a charge of −1, as a scatterer of heat"], "method": {"programs": "VASP 6.6.1 for the forces, phono3py 4.13 for three-phonon scattering and the Boltzmann equation, FourPhonon 1.3 for four-phonon scattering, and our own scripts for the sum over the three lowest branches, isotope scattering (by Tamura's formula), relaxations, force constants and T-matrix", "steps": ["The defect's spin and starting structure were taken from a separate search of ours in VASP, among several structures.", "It was relaxed in r²SCAN in supercells of 90 and 160 sites, and from r²SCAN's structure in HSE06 and in PBEsol in 90, each at that method's own lattice constants, in a uniform background charge. Its distances and stretching constants are given for the large supercell in r²SCAN, and for the small one in the other two.", "In each of those, force constants were calculated for the guest and its first neighbours, and for any far-moved or spin-bearing atoms and their neighbours, by moves of ±0.02 Å, with symmetry used for equivalent atoms. In r²SCAN's small supercell that was done for the nearest 16 atoms, out to about the second neighbours, and every method takes the outer ones' part from there. HSE06 and PBEsol take the change from the small supercell to the large one from r²SCAN. Further out, to about 9 Å, the change in the force constants comes from the defect's strain and the pure crystal's third-order constants.", "Each phonon's rate of scattering is the T-matrix's, which holds to all orders for one defect in an endless crystal (after Mingo and others, 2010). It's averaged over the defect's orientations, multiplied by the concentration, and added to the phonon's other rates. A rate that is given for a frequency is a weighted mean over the phonons within about 12% of it, each scaled to it as the fourth power (or within about 20% and as the square, for the pure crystal's). So near a sharp resonance it can be far from the rate at that very frequency. Mass and bonds interfere, so their separate parts don't add up to the whole. A resonance here is a frequency at which one scattering channel's phase shift rises through an odd multiple of π/2, where that channel scatters as strongly as it can. It may be sharp or very broad, and is counted only if the shift goes on by at least 0.1π before it falls back. The shifts are found with the crystal's spectrum smoothed over about 0.2% of its highest frequency, so a resonance that needs a sharper feature of that spectrum, such as a flat band's edge, isn't counted. In 200 tests on coarser grids of frequencies and wavevectors, 96% gave the same result within 3%. In the others the lowest resonance moved by up to 60%, or was found on only one grid.", "The pure crystal was relaxed in each method, at 0 K and with no thermal expansion. HSE06's was relaxed in r²SCAN with the hybrid's change in the forces and stress added, as found in a supercell of 90 atoms.", "Its harmonic force constants come from moving each atom by ±0.02 Å, in r²SCAN in a supercell of 160 atoms. HSE06's and PBEsol's are those, plus the method's own difference from r²SCAN in 90 atoms. Each supercell has one k-point, away from Γ, and a cutoff of 420 eV. The dipoles' long-range part has VASP's Born charges in PBEsol, and the electronic permittivity in r²SCAN from our DFT code. It's multiplied by 1.05 in HSE06 and 0.91 in PBEsol, as fitted to their distant force constants.", "Its third- and fourth-order constants were fitted to the forces in small, randomly shaken supercells, in r²SCAN and in PBEsol. HSE06 has no fit of its own. It takes r²SCAN's, with the third order multiplied by 0.99, the ratio of the two methods' cubic forces in one shaken supercell.", "The conductivity is the lattice's alone, with three-phonon, four-phonon and natural isotope scattering, and is a mean over directions unless one is named. Relaxation times were summed over a mesh of 2,990 wavevectors, except in the three lowest branches, which our own script summed over 6,000 distinct ones that crowd towards Γ. There the three- and four-phonon rates are interpolated, with the three-phonon ones near Γ calculated on meshes two and four times as fine. For longer waves than were calculated, both are taken to fall as the square of the frequency. What the full solution of the Boltzmann equation adds to the relaxation times' result was taken from a mesh of 126 wavevectors, and the tunnelling between branches was added."], "known_error": "This method missed our pass mark against measurements at 300 K. For 11 impurities that give few free carriers, r²SCAN's added thermal resistivity is typically off by a factor of 1.6, either way, where the mark was 1.5. The worst three are off by 2.5 to 3, and the conductivity itself typically by 22%. Of 21 pairs of their samples that differ clearly, 15 are in the right order. A twelfth impurity gave no result. No oxide is in that check. It's much worse for dopants that give free carriers. For five in Si, 3C-SiC and GaN, the measured added resistivity is typically four times r²SCAN's, and can be far more, probably because the carriers' own scattering is left out. So these values aren't those of a crystal with that many free carriers. The change in the force constants is cut off beyond the nearest atoms, in every method alike. Against r²SCAN's own forces for a frozen sound wave, on ten dopants, that put the bonds' part of the scattering off by about 10% in the middle of the acoustic band, and by a typical factor of 1.5 (2.7 at worst) at the lowest frequencies tested, either way. Against published calculations of 12 defects, r²SCAN's added resistivity is within 40% for nine. For three shallow dopants it's about two to four times smaller than theirs, which we haven't explained."}, "results": {"r²SCAN": {"mean_conductivity_at_300_K_without_free_carriers_W_per_m_K": {"pure": 19.0, "1e17 per cm³": 19.0, "1e18 per cm³": 19.0, "1e19 per cm³": 18.5, "1e20 per cm³": 15.6, "1e21 per cm³": 9.49}, "defects_per_cm3_that_lower_it_by": {"a tenth": 4.4e+19, "half": 9.9e+20}, "with_1e20_defects_per_cm3": {"fall_at_300_K_percent": 18, "added_thermal_resistivity_at_300_K_m_K_per_kW": 11, "conductivity_at_300_K_with_part_of_the_scattering_W_per_m_K": {"the change of mass alone": 18.4, "the change of the bonds alone": 16.7}, "other_conductivities_W_per_m_K": {"along a, at 300 K": {"pure": 14.1, "with_defects": 11.8}, "along b, at 300 K": {"pure": 24.5, "with_defects": 19.9}, "across a and b, at 300 K": {"pure": 18.6, "with_defects": 15.2}, "at 200 K": {"pure": 32.5, "with_defects": 24.1}, "at 400 K": {"pure": 13.6, "with_defects": 11.7}, "at 600 K": {"pure": 8.71, "with_defects": 7.92}, "with boundaries that limit free paths to 20 nm, at 300 K": {"pure": 6.17, "with_defects": 5.38}, "with boundaries that limit free paths to 100 nm, at 300 K": {"pure": 10.2, "with_defects": 8.29}, "with boundaries that limit free paths to 1000 nm, at 300 K": {"pure": 15.0, "with_defects": 11.9}}, "below_which_half_of_the_heat_is_carried_by_relaxation_times_at_300_K": {"frequency_THz": {"pure": 2.3}, "free_path_nm": {"pure": 79}}, "mean_scattering_rates_of_phonons_at_300_K_per_ns": {"1 THz": {"by_the_defects": 0.27, "by_their_mass_alone": 0.032, "by_their_bonds_alone": 0.19, "in_the_pure_crystal": 16}, "1.5 THz": {"by_the_defects": 2.1, "by_their_mass_alone": 0.19, "by_their_bonds_alone": 1.1, "in_the_pure_crystal": 36}, "2 THz": {"by_the_defects": 18, "by_their_mass_alone": 0.81, "by_their_bonds_alone": 5.0, "in_the_pure_crystal": 63}, "3 THz": {"by_the_defects": 70, "by_their_mass_alone": 6.7, "by_their_bonds_alone": 65, "in_the_pure_crystal": 130}, "4 THz": {"by_the_defects": 74, "by_their_mass_alone": 21, "by_their_bonds_alone": 57, "in_the_pure_crystal": 210}, "6 THz": {"by_the_defects": 63, "by_their_mass_alone": 13, "by_their_bonds_alone": 52, "in_the_pure_crystal": 320}}}, "lowest_resonance": {"frequency_THz": 2.5}, "the_guest's_neighbours": [{"to": "1 O", "distance_Å": 2.15, "stretching_constant_eV_per_Å2": 7.7}, {"to": "2 O", "distance_Å": 2.19, "stretching_constant_eV_per_Å2": 6.3}, {"to": "1 O", "distance_Å": 2.27, "stretching_constant_eV_per_Å2": 4.4}, {"to": "2 O", "distance_Å": 2.33, "stretching_constant_eV_per_Å2": 3.0}], "Ga's_neighbours_in_the_pure_crystal": [{"to": "3 O", "distance_Å": 1.95, "stretching_constant_eV_per_Å2": 6.1}, {"to": "1 O", "distance_Å": 2.01, "stretching_constant_eV_per_Å2": 3.3}, {"to": "2 O", "distance_Å": 2.08, "stretching_constant_eV_per_Å2": 1.2}], "principal_stiffnesses_against_moving_that_atom_alone_eV_per_Å2": {"Cd": [9.2, 15.8, 17.4], "Ga in the pure crystal": [13.7, 18.4, 19.8]}}, "HSE06": {"mean_conductivity_at_300_K_without_free_carriers_W_per_m_K": {"pure": 16.4, "1e17 per cm³": 16.4, "1e18 per cm³": 16.4, "1e19 per cm³": 16.1, "1e20 per cm³": 14.0, "1e21 per cm³": 8.91}, "defects_per_cm3_that_lower_it_by": {"a tenth": 5.7e+19, "half": "over 1e21"}, "with_1e20_defects_per_cm3": {"fall_at_300_K_percent": 15, "added_thermal_resistivity_at_300_K_m_K_per_kW": 11, "conductivity_at_300_K_with_part_of_the_scattering_W_per_m_K": {"the change of mass alone": 15.9, "the change of the bonds alone": 14.9}, "other_conductivities_W_per_m_K": {"along a, at 300 K": {"pure": 12.1, "with_defects": 10.5}, "along b, at 300 K": {"pure": 20.9, "with_defects": 17.6}, "across a and b, at 300 K": {"pure": 16.3, "with_defects": 13.8}, "at 200 K": {"pure": 27.7, "with_defects": 21.6}, "at 400 K": {"pure": 11.8, "with_defects": 10.5}, "at 600 K": {"pure": 7.61, "with_defects": 7.07}, "with boundaries that limit free paths to 20 nm, at 300 K": {"pure": 5.65, "with_defects": 5.03}, "with boundaries that limit free paths to 100 nm, at 300 K": {"pure": 9.04, "with_defects": 7.62}, "with boundaries that limit free paths to 1000 nm, at 300 K": {"pure": 13.1, "with_defects": 10.8}}, "below_which_half_of_the_heat_is_carried_by_relaxation_times_at_300_K": {"frequency_THz": {"pure": 2.2}, "free_path_nm": {"pure": 74}}, "mean_scattering_rates_of_phonons_at_300_K_per_ns": {"1 THz": {"by_the_defects": 0.23, "by_their_mass_alone": 0.032, "by_their_bonds_alone": 0.16, "in_the_pure_crystal": 21}, "1.5 THz": {"by_the_defects": 1.7, "by_their_mass_alone": 0.19, "by_their_bonds_alone": 0.95, "in_the_pure_crystal": 47}, "2 THz": {"by_the_defects": 12, "by_their_mass_alone": 0.82, "by_their_bonds_alone": 4.1, "in_the_pure_crystal": 82}, "3 THz": {"by_the_defects": 68, "by_their_mass_alone": 7.9, "by_their_bonds_alone": 54, "in_the_pure_crystal": 160}, "4 THz": {"by_the_defects": 75, "by_their_mass_alone": 24, "by_their_bonds_alone": 54, "in_the_pure_crystal": 280}, "6 THz": {"by_the_defects": 64, "by_their_mass_alone": 13, "by_their_bonds_alone": 51, "in_the_pure_crystal": 380}}}, "lowest_resonance": {"frequency_THz": 2.6}, "the_guest's_neighbours": [{"to": "1 O", "distance_Å": 2.15, "stretching_constant_eV_per_Å2": 7.3}, {"to": "2 O", "distance_Å": 2.18, "stretching_constant_eV_per_Å2": 6.5}, {"to": "1 O", "distance_Å": 2.27, "stretching_constant_eV_per_Å2": 4.1}, {"to": "2 O", "distance_Å": 2.31, "stretching_constant_eV_per_Å2": 3.0}], "Ga's_neighbours_in_the_pure_crystal": [{"to": "2 O", "distance_Å": 1.94, "stretching_constant_eV_per_Å2": 5.8}, {"to": "1 O", "distance_Å": 1.94, "stretching_constant_eV_per_Å2": 5.4}, {"to": "1 O", "distance_Å": 2.01, "stretching_constant_eV_per_Å2": 3.1}, {"to": "2 O", "distance_Å": 2.08, "stretching_constant_eV_per_Å2": 0.8}], "principal_stiffnesses_against_moving_that_atom_alone_eV_per_Å2": {"Cd": [9.2, 15.3, 17.4], "Ga in the pure crystal": [13.3, 17.4, 19.4]}}, "PBEsol": {"mean_conductivity_at_300_K_without_free_carriers_W_per_m_K": {"pure": 17.2, "1e17 per cm³": 17.2, "1e18 per cm³": 17.2, "1e19 per cm³": 16.7, "1e20 per cm³": 14.3, "1e21 per cm³": 8.71}, "defects_per_cm3_that_lower_it_by": {"a tenth": 4.7e+19, "half": "over 1e21"}, "with_1e20_defects_per_cm3": {"fall_at_300_K_percent": 17, "added_thermal_resistivity_at_300_K_m_K_per_kW": 12, "conductivity_at_300_K_with_part_of_the_scattering_W_per_m_K": {"the change of mass alone": 16.6, "the change of the bonds alone": 15.2}, "other_conductivities_W_per_m_K": {"along a, at 300 K": {"pure": 12.5, "with_defects": 10.5}, "along b, at 300 K": {"pure": 22.4, "with_defects": 18.4}, "across a and b, at 300 K": {"pure": 16.8, "with_defects": 13.9}, "at 200 K": {"pure": 29.1, "with_defects": 21.8}, "at 400 K": {"pure": 12.3, "with_defects": 10.7}, "at 600 K": {"pure": 7.93, "with_defects": 7.25}, "with boundaries that limit free paths to 20 nm, at 300 K": {"pure": 5.83, "with_defects": 5.12}, "with boundaries that limit free paths to 100 nm, at 300 K": {"pure": 9.48, "with_defects": 7.8}, "with boundaries that limit free paths to 1000 nm, at 300 K": {"pure": 13.8, "with_defects": 11.1}}, "below_which_half_of_the_heat_is_carried_by_relaxation_times_at_300_K": {"frequency_THz": {"pure": 2.2}, "free_path_nm": {"pure": 72}}, "mean_scattering_rates_of_phonons_at_300_K_per_ns": {"1 THz": {"by_the_defects": 0.34, "by_their_mass_alone": 0.037, "by_their_bonds_alone": 0.23, "in_the_pure_crystal": 18}, "1.5 THz": {"by_the_defects": 2.7, "by_their_mass_alone": 0.22, "by_their_bonds_alone": 1.4, "in_the_pure_crystal": 40}, "2 THz": {"by_the_defects": 29, "by_their_mass_alone": 1.0, "by_their_bonds_alone": 6.8, "in_the_pure_crystal": 70}, "3 THz": {"by_the_defects": 63, "by_their_mass_alone": 10, "by_their_bonds_alone": 64, "in_the_pure_crystal": 140}, "4 THz": {"by_the_defects": 67, "by_their_mass_alone": 21, "by_their_bonds_alone": 56, "in_the_pure_crystal": 230}, "6 THz": {"by_the_defects": 59, "by_their_mass_alone": 9.5, "by_their_bonds_alone": 49, "in_the_pure_crystal": 350}}}, "lowest_resonance": {"frequency_THz": 2.4}, "the_guest's_neighbours": [{"to": "1 O", "distance_Å": 2.15, "stretching_constant_eV_per_Å2": 7.2}, {"to": "2 O", "distance_Å": 2.19, "stretching_constant_eV_per_Å2": 6.2}, {"to": "1 O", "distance_Å": 2.27, "stretching_constant_eV_per_Å2": 4.1}, {"to": "2 O", "distance_Å": 2.31, "stretching_constant_eV_per_Å2": 3.1}], "Ga's_neighbours_in_the_pure_crystal": [{"to": "3 O", "distance_Å": 1.95, "stretching_constant_eV_per_Å2": 5.7}, {"to": "1 O", "distance_Å": 2.02, "stretching_constant_eV_per_Å2": 3.2}, {"to": "2 O", "distance_Å": 2.08, "stretching_constant_eV_per_Å2": 1.2}], "principal_stiffnesses_against_moving_that_atom_alone_eV_per_Å2": {"Cd": [8.6, 14.8, 16.4], "Ga in the pure crystal": [12.6, 16.7, 18.4]}}}, "agreement": "At 300 K, 1e20 of these defects per cm³ lower the mean conductivity by 18% in r²SCAN, 15% in HSE06 and 17% in PBEsol. So the methods agree closely on the added resistivity, whose largest value is 1.12 times the smallest. Beside that of the Ga that it replaces, the guest's mean stiffness is 18% lower in r²SCAN, 16% lower in HSE06 and 17% lower in PBEsol. In every method the change of the bonds alone scatters more than that of mass. The lowest resonance is at 2.5 THz in r²SCAN, 2.6 THz in HSE06 and 2.4 THz in PBEsol.", "structure": {"host": {"cell_in_Å": {"r²SCAN": {"a": 12.276, "b": 3.047, "c": 5.822, "β": 103.8}, "HSE06": {"a": 12.285, "b": 3.042, "c": 5.807, "β": 103.736}, "PBEsol": {"a": 12.273, "b": 3.049, "c": 5.811, "β": 103.733}}, "sites_in_r²SCAN": [["Ga", "4i", 0.0907, 0.0, 0.295], ["Ga", "4i", 0.3412, 0.0, 0.1853], ["O", "4i", 0.1647, 0.0, 0.6094], ["O", "4i", 0.1733, 0.0, 0.0629], ["O", "4i", 0.4963, 0.0, 0.7561]], "starting_structure": "a measured one from the Crystallography Open Database"}, "the_guest's_place_in_r²SCAN_as_fractions_of_the_cell": [0.345, 0.0, 0.204], "nearby_atoms_in_r²SCAN_in_Å_from_the_guest_with_x_along_a_and_y_in_the_plane_of_a_and_b": [["Cd", 0.0, 0.0, 0.0], ["O", 2.13, 0.0, 0.28], ["O", -0.52, -1.78, 1.18], ["O", -0.52, 1.78, 1.18], ["O", -2.07, 0.0, -0.92], ["O", 0.12, -1.7, -1.58], ["O", 0.12, 1.7, -1.58], ["Ga", -0.02, 3.07, -0.11], ["Ga", -0.02, -3.07, -0.11], ["Ga", -1.75, -1.53, -2.21], ["Ga", -1.75, 1.53, -2.21], ["O", 1.09, 0.0, 3.07], ["Ga", 0.1, -1.56, 2.86], ["Ga", 0.1, 1.56, 2.86], ["Ga", -3.27, 0.0, 0.49]]}, "notes": {"on all the methods": ["These values are for this defect alone, spread at random, with no clusters or precipitates. The higher concentrations may be far more than the crystal can dissolve.", "A charged defect comes with free carriers or with other defects that balance its charge, and their own scattering is left out, as is any heat that carriers conduct. For a shallow dopant, the free carriers can scatter more than the dopant does.", "The charge's pull on the ions is included only within the supercell. In 16 tests in r²SCAN, carrying it on to 11 Å by Coulomb's law typically raised the added resistivity by about 10% (from −4 to +21%), so it's probably a little low here, unless other charges screen that pull. The rates at the lowest frequencies typically rose by half, and at most nearly threefold, while some others fell. In 56 more tests it moved the lowest resonance by over 10% in about a tenth, and at most by a factor of two.", "Spin–orbit coupling is left out.", "In r²SCAN, the added resistivity at 1e20 per cm³ changes by 3.3% without the finest mesh of wavevectors, by relaxation times, and by 0.81% if the second neighbours' own force constants come from the strain alone.", "One of the pure crystal's shear moduli can be found from its long waves in two ways, which elasticity requires to agree. As speeds of sound, they differ by 8% in r²SCAN, probably from errors in the supercell's most distant force constants. ", "The pure crystal's own force constants and scattering rates were calculated once beforehand, in 1,291 core-hours, which the runs below leave out.", "VASP prints its BRMIX warning once in a charged cell's first, rough run, since that starts from neutral atoms' density. That one is harmless."]}, "run_times": ["r²SCAN relaxation in VASP (90 atoms): 1,511 s on 16 vCPUs (Intel Xeon).", "r²SCAN force constants in VASP, 5 runs (90 atoms): 1,419 to 2,455 s each on 16 vCPUs (AMD EPYC, Intel Xeon).", "the change in the force constants, and the supercell's stability, 4 runs: 2 s each on 4 vCPUs (AMD EPYC).", "r²SCAN relaxation in VASP (160 atoms): 1,636 s on 32 vCPUs (AMD EPYC).", "r²SCAN force constants in VASP, 5 runs (160 atoms): 2,349 to 2,756 s each on 32 vCPUs (AMD EPYC).", "the T-matrix, and the Boltzmann equation in phono3py, 3 runs: 101 to 159 s each on 16 vCPUs (AMD EPYC, Intel Xeon).", "the scattering's phase shifts, for any resonances, 3 runs: 57 to 81 s each on 16 vCPUs (Intel Xeon).", "HSE06 relaxation in VASP (90 atoms): 1,393 s on 32 vCPUs (Intel Xeon).", "HSE06 force constants in VASP, 5 runs (90 atoms): 3,039 to 3,838 s each on 32 vCPUs (AMD EPYC, Intel Xeon).", "PBEsol relaxation in VASP (90 atoms): 289 s on 16 vCPUs (AMD EPYC).", "PBEsol force constants in VASP (90 atoms): 2,256 s on 16 vCPUs (Intel Xeon)."]}